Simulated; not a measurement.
{"formula": "HfNiZn2", "space_group": "Cmcm", "property": "electric field gradients and quadrupole couplings", "method": {"name": "r²SCAN", "program": "our DFT code", "known_error": "In our tests on 74 crystals, 83 quadrupole couplings of various elements lay typically 10% from the measured ones, and within 25% four times in five, though small ones can be far off."}, "notes": ["The gradients are for atoms at rest. Vzz is the tensor's principal value of largest size. A coupling is the size of eQVzz/h, for the isotope's tabulated quadrupole moment Q (Stone, IAEA, INDC(NDS)-0833, 2021).", "Spin–orbit coupling is left out, which can move the gradients at and beside Hf. In our tests it moved some heavy elements' by next to nothing, and Bi's in Bi₂Se₃ by over half.", "The gradient at Ni is less sure than the known error says. In our repeats of gradients over 0.3 × 10²¹ V/m² that passed our other checks, our DFT code's and VASP's sizes differed by over a quarter at 17 of 48 sites of Ni and 12 of 44 of Ir, against 4% of all others."], "caution": "Some of these results are doubtful; see the notes after them.", "values": {"sites": {"Hf": {"Vzz_1e21_V_per_m2": 13.2, "asymmetry": 0.41, "isotope": "177Hf", "quadrupole_coupling_size_MHz": 1079, "highest_NQR_line_MHz": 227}, "Ni": {"Vzz_1e21_V_per_m2": 3.19, "asymmetry": 0.34, "isotope": "61Ni", "quadrupole_coupling_size_MHz": 12.5, "highest_NQR_line_MHz": 6.37}, "Zn": {"Vzz_1e21_V_per_m2": 3.33, "asymmetry": 0.72, "Vzz_axis": "at 52° to its shortest bond (to Ni)", "isotope": "67Zn", "quadrupole_coupling_size_MHz": 9.82, "highest_NQR_line_MHz": 2.72}}}, "structure": {"cell": {"a": 3.96, "b": 8.912, "c": 6.692}, "sites": [["Hf", "4c", 0, 0.0719, 0.25], ["Ni", "4c", 0, 0.7824, 0.25], ["Zn", "8f", 0, 0.3631, 0.0546]], "relaxed_in": "r²SCAN", "starting_structure": "a calculated one from the Alexandria database"}, "ground_state": {"method": "r²SCAN", "program": "our DFT code", "energy_above_hull_meV_per_atom": 34, "magnetic_order": "none"}, "notes_on_the_results": {"notes": ["At Hf and Ni, a coarser mesh of k-points may change the gradient by up to a quarter, or by 0.04 × 10²¹ V/m² where it is small."]}, "run_times": {"this_property": ["Our DFT code, r²SCAN single point with electric field gradients, 2 runs (8 atoms): 17 s (1,728 k-points) and 31 s (3,402 k-points) on 16 vCPUs (AMD EPYC)."]}}